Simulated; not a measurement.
{"formula": "FeZrSbO6", "space_group": "P312", "property": "electronic permittivity and Born charges", "method": {"name": "HSE06 perturbation theory, with the ions held, on the structure from r²SCAN+U (U = 2.5 eV on Fe), in its magnetic order", "program": "dft", "known_error": "In our tests of HSE06 on 15 magnetic insulators, beside four in which it gave no value or didn't finish, the electronic permittivity was typically 6% from the measured one, and no crystal's mean error was much over 10%, except in two compounds of Eu, whose values were 20 and 51% too high."}, "notes": ["The indices and the reflectance, at normal incidence, hold well below the gap and above the vibrations, and the polarisability is by Clausius and Mossotti's relation. A single permittivity is a mean over directions, and the single index and the reflectance follow from the mean electronic permittivity. The principal indices are listed lowest first, and the birefringence is their spread.", "Tensors have x along a and y in the plane of a and b, and a Born tensor is that of the atom at its site's listed position, with a row for each direction of the field.", "The structure's stability wasn't tested in HSE06.", "The values leave out spin–orbit coupling.", "The remaining notes are on the crystal's structure and ground state.", "In our tests on oxides, the gap in r²SCAN with a U missed measured ones by 0.5 eV on average, and was about as often too wide as too narrow.", "r²SCAN+U can choose the wrong magnetic order, or give one to a crystal that really has none."], "values": {"electronic_permittivity": 4.51, "refractive_index": 2.12, "principal_refractive_indices": [2.067, 2.151, 2.151], "birefringence": 0.083, "reflectance_below_the_gap": 0.129, "electronic_polarisability_Å3_per_formula_unit": 13.4, "electronic_permittivity_tensor": [[4.62, 0, 0], [0, 4.62, 0], [0, 0, 4.27]], "born_charges_e": [{"site": "Fe", "mean": 3.82, "tensor": [[4.16, 0, 0], [0, 4.16, 0], [0, 0, 3.14]]}, {"site": "Zr", "mean": 6.01, "tensor": [[5.73, 0, 0], [0, 5.73, 0], [0, 0, 6.57]]}, {"site": "Sb", "mean": 5.03, "tensor": [[5.39, 0, 0], [0, 5.39, 0], [0, 0, 4.32]]}, {"site": "O", "mean": -2.48, "tensor": [[-2.46, 0.17, -0.62], [0.15, -2.63, 0.95], [-0.67, 1.09, -2.34]]}]}, "structure": {"cell": {"a": 5.119, "c": 4.589}, "sites": [["Fe", "1a", 0, 0, 0], ["Zr", "1d", "1/3", "2/3", 0.5], ["Sb", "1e", "2/3", "1/3", 0], ["O", "6l", 0.3395, 0.011, 0.2357]], "relaxed_in": "r²SCAN+U (U = 2.5 eV on Fe)", "starting_structure": "a calculated one, made by putting other elements into a structure from the Materials Project or the Crystallography Open Database and relaxing it with the learned potential PET-OMat"}, "ground_state": {"method": "r²SCAN+U", "program": "dft", "energy_above_hull_meV_per_atom": 53, "magnetic_order": "antiferromagnetic"}, "run_times": {"this_property": ["HSE06 single point (18 atoms, 32 k-points, spin-polarised): 28 s on 16 vCPUs (AMD EPYC).", "HSE06 DFPT permittivity and Born charges with their ground state (18 atoms, 32 k-points, further k-points of its own for the field's response, spin-polarised): 4.3 min on 32 vCPUs (Intel Xeon).", "Together these used 2.4 vCPU-hours."]}}